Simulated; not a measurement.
{"material": "Cmce Ga(111) on P6₃/mmc Hf(0001)", "family": "joints between two conductors", "design": {"substrate": "Hf", "film": "Ga", "fit": 1}, "method": "One abrupt interface between two stoichiometric slabs in vacuum, at 0 K, with the film strained to the substrate. Indices are on the axes of each space group's standard setting. Each crystal was relaxed beforehand in r²SCAN+rVV10 in VASP. The learned potential PET-MAD ranked its faces and endings, and with D3 chose the arrangement, and but for magnetic metals and some other magnets set the film's thinning and inner displacements and each slab's far face, which DFT holds as they are. r²SCAN+rVV10 in our DFT code (PAW, 480 eV, dipole correction) relaxed up to 6 Å on each side of the interface, and the same atoms of each slab alone, for up to three pairs of endings. The values are those of the pair with the highest work of separation less the cost of its two cuts, which is the potential's less what the bare slabs gain in DFT.", "check_against_measurements": {"summary": "The works were compared with published values for 30 pairs. The 6 pairs of solid elements, whose values rest on estimated surface energies, were 0.27 J/m² off (root mean square), but the 24 of a metal on a carbide, nitride or boride, mostly measured as liquid drops and then raised by 28% (the median by which the solid metals' calculated surface energies exceed their liquids' measured surface tensions), were 1.3 J/m² too high on average, and their differences hardly beat predicting none (1.15 against 1.26 J/m²). The work functions of 41 faces, nearly all of elements, were 0.31 eV off, and 0.11 eV too low on average. Works between other compounds, and the distance, are unchecked. About a fifth of the library was added after this comparison: most of its magnets, ordered alloys and semimetals, every crystal of over 24 atoms, and those with Pr, Nd or a noble gas.", "properties": {"work of separation": {"bar": "missed, with an error in a change of 1.18 J/m², against a bar of 0.45 and 1.44 for predicting no change", "least_change_taken_as_resolved": "1.45 J/m²"}, "contact potential": {"bar": "missed, with an error in a change of 0.41 eV, against a bar of 0.30 and 0.82 for predicting no change", "least_change_taken_as_resolved": "0.45 eV"}}}, "warnings": ["Nothing tests how far the two crystals would react in time, or whether this interface could be grown. Other faces, endings or oxygen contents can give very different values."], "caution": "Some of these results are doubtful; see the notes after them.", "substrate": {"formula": "Hf", "space_group": "P6_3/mmc", "lattice_lengths_A": [3.183, 3.183, 5.022], "face": "(0001)", "cells_in_the_ending": 1, "outer_planes_before_relaxing": "Hf, Hf at 2.5 Å", "bare_work_function_eV": 4.62}, "film": {"formula": "Ga", "space_group": "Cmce", "lattice_lengths_A": [4.465, 7.564, 4.483], "face": "(111)", "cells_in_the_ending": 1, "outer_planes_before_relaxing": "Ga, Ga at 0.5 Å, Ga at 0.9 Å, Ga at 1.4 Å", "note": "The lattice lengths are the unstrained crystal's, and the bare levels the strained film's.", "bare_work_function_eV": 4.31}, "fit": "4 cells of Ga(111) on 12 of Hf(0001), with [10-1] along [11-20], in 105.3 Å² and 124 atoms; the film is strained by +0.9% and +0.6% in the plane and −0.2% along its normal", "values": {"work_of_separation_J_per_m2": 3.21, "shortest_distance_across_A": 2.71, "contact_potential_eV": -0.3}, "standard_errors": {}, "definitions": {"work_of_separation_J_per_m2": "The energy to part the interface into two relaxed slabs, with the film still strained.", "shortest_distance_across_A": "The shortest distance between an atom of the substrate and one of the film.", "contact_potential_eV": "The film's work function less the substrate's, on the bare faces that join."}, "search": ["the learned potential PET-MAD, with D3's dispersion, relaxed 32 placings, and has a work of separation of 3.37 J/m² for this one", "Hf ends, before relaxing and in one cell of its face, in Hf, Hf at 2.5 Å", "Ga ends, before relaxing and in one cell of its face, in Ga, Ga at 0.5 Å, Ga at 0.9 Å, Ga at 1.4 Å"], "other_endings": [], "bonding": "shortest distance across 2.71 Å (Ga–Hf, the film's atom first); contacts within 1.17 times their covalent radii and 0.7 Å of both atoms' shortest: Ga–Hf 40.8 per nm² at 2.71–3.35 Å", "structure": {"cell_A": [[-6.365, 0.0, 0.0], [0.0, -16.538, 0.0], [0.0, 0.0, 34.56]], "symbols": "Hf Hf Hf Hf Hf Hf Hf Hf Hf Hf Hf Hf Hf Hf Hf Hf Hf Hf Hf Hf Hf Hf Hf Hf Hf Hf Hf Hf Hf Hf Hf Hf Hf Hf Hf Hf Hf Hf Hf Hf Hf Hf Hf Hf Hf Hf Hf Hf Hf Hf Hf Hf Hf Hf Hf Hf Hf Hf Hf Hf Ga Ga Ga Ga Ga Ga Ga Ga Ga Ga Ga Ga Ga Ga Ga Ga Ga Ga Ga Ga Ga Ga Ga Ga Ga Ga Ga Ga Ga Ga Ga Ga Ga Ga Ga Ga Ga Ga Ga Ga Ga Ga Ga Ga Ga Ga Ga Ga Ga Ga Ga Ga Ga Ga Ga Ga Ga Ga Ga Ga Ga Ga Ga Ga", "substrate_atoms": 60, "positions_from_the_learned_potential_A": [[-3.19, -12.86, 6.54], [-4.77, -11.95, 8.97], [-3.18, -12.86, 11.53], [-4.76, -11.96, 14.01], [-3.1, -12.89, 16.36], [-0.0, -12.86, 6.54], [-1.59, -11.95, 8.97], [0.0, -12.86, 11.53], [-1.51, -11.93, 14.08], [-6.22, -12.93, 16.68], [-1.59, -10.11, 6.54], [-3.18, -9.19, 8.97], [-1.59, -10.11, 11.53], [-3.17, -9.22, 14.06], [-1.63, -10.06, 16.75], [-3.19, -7.35, 6.54], [-4.77, -6.43, 8.97], [-3.18, -7.35, 11.53], [-4.79, -6.38, 14.02], [-3.27, -7.35, 16.42], [-4.78, -10.11, 6.54], [-0.0, -9.19, 8.97], [-4.77, -10.11, 11.53], [-0.02, -9.18, 14.03], [-4.83, -10.09, 16.45], [-0.0, -7.35, 6.54], [-1.59, -6.43, 8.97], [-6.37, -7.35, 11.53], [-1.64, -6.4, 13.99], [-0.06, -7.27, 16.36], [-1.59, -4.59, 6.54], [-3.18, -3.68, 8.97], [-1.59, -4.59, 11.53], [-3.2, -3.66, 14.13], [-1.65, -4.68, 16.67], [-3.19, -1.84, 6.54], [-4.77, -0.92, 8.97], [-3.18, -1.84, 11.53], [-4.74, -0.94, 14.04], [-3.06, -1.78, 16.6], [-4.78, -4.59, 6.54], [-0.0, -3.68, 8.97], [-4.77, -4.59, 11.53], [-0.03, -3.73, 14.08], [-4.8, -4.44, 16.8], [-0.0, -1.84, 6.54], [-1.59, -0.92, 8.97], [-6.37, -1.84, 11.53], [-1.58, -0.89, 14.04], [-6.36, -1.88, 16.4], [-1.59, -15.62, 6.54], [-3.18, -14.7, 8.97], [-1.59, -15.62, 11.53], [-3.17, -14.75, 14.05], [-1.59, -15.57, 16.67], [-4.78, -15.62, 6.54], [-0.0, -14.7, 8.97], [-4.77, -15.62, 11.53], [-6.36, -14.7, 14.11], [-4.76, -15.72, 16.6], [-1.15, -6.17, 28.02], [-0.08, -2.03, 27.8], [-4.57, -3.71, 27.69], [-1.6, -4.02, 26.94], [-5.97, -3.1, 25.36], [-1.75, -7.41, 25.1], [-1.31, -5.04, 24.51], [-4.98, -5.19, 24.09], [-2.86, -4.27, 22.52], [-0.34, -4.42, 21.48], [-6.36, -1.9, 21.35], [-1.99, -6.41, 21.04], [-6.14, -5.84, 19.05], [-4.83, -1.77, 18.77], [-1.58, -7.63, 18.64], [-0.44, -3.39, 18.85], [-2.74, -2.03, 28.02], [-1.67, -14.44, 27.8], [-6.16, -16.12, 27.69], [-3.19, -16.42, 26.94], [-1.19, -15.5, 25.36], [-3.34, -3.28, 25.1], [-2.9, -0.91, 24.51], [-0.2, -1.05, 24.09], [-4.51, -0.21, 22.54], [-1.99, -0.23, 21.34], [-1.34, -14.34, 21.32], [-3.68, -2.29, 21.17], [-0.93, -0.8, 18.84], [-1.61, -13.07, 18.96], [-2.95, -3.49, 18.99], [-3.24, -16.37, 19.0], [-4.33, -14.44, 28.02], [-3.26, -10.3, 27.8], [-1.38, -11.98, 27.69], [-4.78, -12.29, 26.94], [-2.78, -11.37, 25.36], [-4.94, -15.68, 25.1], [-4.49, -13.31, 24.51], [-1.79, -13.46, 24.09], [-6.09, -12.72, 22.62], [-3.42, -12.95, 22.0], [-2.82, -10.57, 21.99], [-5.02, -14.75, 21.17], [-4.09, -13.95, 18.77], [-1.93, -9.8, 19.7], [-6.36, -14.98, 18.97], [-3.6, -11.42, 18.57], [-5.92, -10.3, 28.02], [-4.85, -6.17, 27.8], [-2.98, -7.85, 27.69], [-0.01, -8.15, 26.94], [-4.37, -7.24, 25.36], [-0.16, -11.55, 25.1], [-6.08, -9.17, 24.51], [-3.39, -9.32, 24.09], [-1.4, -8.31, 22.56], [-5.13, -8.35, 22.26], [-4.64, -6.03, 21.5], [-0.22, -10.64, 21.46], [-4.52, -9.76, 20.25], [-3.52, -5.96, 18.91], [-6.25, -11.12, 18.82], [-5.06, -8.18, 18.54]], "relaxed_positions_A": [[-3.19, -12.86, 6.54], [-4.77, -11.95, 8.97], [-3.18, -12.86, 11.53], [-4.78, -11.97, 14.01], [-3.11, -12.89, 16.36], [-0.0, -12.86, 6.54], [-1.59, -11.95, 8.97], [0.0, -12.86, 11.53], [-1.48, -11.92, 14.09], [-6.2, -12.91, 16.69], [-1.59, -10.11, 6.54], [-3.18, -9.19, 8.97], [-1.59, -10.11, 11.53], [-3.15, -9.24, 14.05], [-1.63, -10.09, 16.75], [-3.19, -7.35, 6.54], [-4.77, -6.43, 8.97], [-3.18, -7.35, 11.53], [-4.78, -6.37, 14.01], [-3.25, -7.35, 16.36], [-4.78, -10.11, 6.54], [-0.0, -9.19, 8.97], [-4.77, -10.11, 11.53], [-0.03, -9.18, 14.03], [-4.84, -10.09, 16.41], [-0.0, -7.35, 6.54], [-1.59, -6.43, 8.97], [-6.37, -7.35, 11.53], [-1.65, -6.39, 13.96], [-0.07, -7.27, 16.33], [-1.59, -4.59, 6.54], [-3.18, -3.68, 8.97], [-1.59, -4.59, 11.53], [-3.21, -3.65, 14.12], [-1.66, -4.7, 16.61], [-3.19, -1.84, 6.54], [-4.77, -0.92, 8.97], [-3.18, -1.84, 11.53], [-4.73, -0.91, 14.04], [-3.05, -1.8, 16.55], [-4.78, -4.59, 6.54], [-0.0, -3.68, 8.97], [-4.77, -4.59, 11.53], [-0.04, -3.74, 14.06], [-4.83, -4.49, 16.72], [-0.0, -1.84, 6.54], [-1.59, -0.92, 8.97], [-6.37, -1.84, 11.53], [-1.59, -0.89, 14.03], [-6.35, -1.88, 16.36], [-1.59, -15.62, 6.54], [-3.18, -14.7, 8.97], [-1.59, -15.62, 11.53], [-3.17, -14.77, 14.07], [-1.57, -15.59, 16.64], [-4.78, -15.62, 6.54], [-0.0, -14.7, 8.97], [-4.77, -15.62, 11.53], [-6.35, -14.71, 14.14], [-4.76, -15.74, 16.66], [-1.17, -6.15, 28.02], [-0.1, -2.02, 27.8], [-4.59, -3.7, 27.69], [-1.62, -4.01, 26.94], [-5.99, -3.09, 25.36], [-1.78, -7.4, 25.1], [-1.33, -5.03, 24.51], [-5.0, -5.18, 24.09], [-2.78, -4.24, 22.5], [-0.32, -4.43, 21.39], [-6.33, -1.9, 21.26], [-1.99, -6.41, 20.98], [-6.18, -5.82, 19.03], [-4.81, -1.82, 18.72], [-1.6, -7.61, 18.62], [-0.51, -3.37, 18.79], [-2.76, -2.02, 28.02], [-1.69, -14.43, 27.8], [-6.18, -16.11, 27.69], [-3.22, -16.41, 26.94], [-1.21, -15.49, 25.36], [-3.37, -3.27, 25.1], [-2.92, -0.89, 24.51], [-0.23, -1.04, 24.09], [-4.52, -0.2, 22.56], [-1.98, -0.25, 21.4], [-1.34, -14.35, 21.34], [-3.68, -2.3, 21.12], [-0.82, -0.73, 18.81], [-1.62, -12.95, 18.95], [-3.02, -3.57, 18.93], [-3.19, -16.41, 19.02], [-4.36, -14.42, 28.02], [-3.28, -10.29, 27.8], [-1.41, -11.97, 27.69], [-4.81, -12.27, 26.94], [-2.81, -11.36, 25.36], [-4.96, -15.67, 25.1], [-4.51, -13.3, 24.51], [-1.82, -13.45, 24.09], [-6.1, -12.7, 22.62], [-3.44, -12.97, 22.0], [-2.84, -10.57, 22.0], [-5.05, -14.74, 21.16], [-4.04, -14.0, 18.8], [-1.97, -9.79, 19.69], [-6.39, -14.87, 18.97], [-3.68, -11.42, 18.56], [-5.95, -10.29, 28.02], [-4.88, -6.16, 27.8], [-3.0, -7.84, 27.69], [-0.03, -8.14, 26.94], [-4.4, -7.22, 25.36], [-0.18, -11.54, 25.1], [-6.1, -9.16, 24.51], [-3.41, -9.31, 24.09], [-1.42, -8.26, 22.57], [-5.14, -8.29, 22.25], [-4.61, -5.96, 21.54], [-0.23, -10.6, 21.5], [-4.54, -9.71, 20.28], [-3.58, -5.98, 18.87], [-6.24, -11.04, 18.83], [-5.02, -8.17, 18.5]], "largest_force_eV_per_A": 0.022}, "notes_on_the_results": {"warnings": ["The joined cell has rearranged, moving an atom of Ga in Ga by 2.0 Å, and another search could end elsewhere."]}, "run_times": ["structure search with the learned potential PET-MAD and D3 (124 atoms): 237 s on 16 vCPUs (AMD EPYC).", "r²SCAN+rVV10 relaxation of a slab in our DFT code, 3 runs (60 to 124 atoms): 96 to 1,076 s each on 16 vCPUs (AMD EPYC).", "r²SCAN+rVV10 single point of a slab in our DFT code, 3 runs (60 to 124 atoms): 55 to 452 s each on 16 vCPUs (AMD EPYC)."]}